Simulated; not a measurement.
{"formula": "K3NaPu2O6", "space_group": "C2/m", "property": "magnetic ground state among collinear orders", "method": {"name": "r²SCAN", "program": "dft", "known_error": "On compounds of Ce, Yb and the actinides in our tests, it told rightly whether a magnet has a net moment or is an antiferromagnet in 29 of 41, and gave moments to 30 of 43 that have no magnetic order."}, "notes": ["The moments are spins alone, and a site's is that within a sphere whose radius is about 0.4 of its atom's shortest bond.", "A label such as O2 counts that element's sites, in the structure's order.", "The values with spin–orbit coupling rest on a further run, with no atom moved and the spins started along c. All the others leave it out. A small change in an actinide's spin doesn't show that the coupling matters little.", "A partly filled 5f shell has several states in r²SCAN, and a calculation can end in one that is up to 0.1 eV per atom above the lowest, with another gap and another ranking of the magnetic orders.", "The moments on plutonium are the spins alone, without the orbital moment, which opposes the spin and is usually as large or larger. The real moments on plutonium, and their order, may be quite different, or they may vanish.", "r²SCAN puts the filled 5f levels of plutonium too high and the empty ones too low, so the real gap may be much wider than r²SCAN's, as it was by 1.5 to 2 eV in our tests of three dioxides."], "caution": "Some of these results are doubtful; see the notes after them.", "values": {"magnetic_order": "ferromagnetic", "kind_of_order_is_decided_in_this_method": false, "net_moment_μB_per_formula_unit": 8.0, "magnetisation_T": 0.47, "site_moments_μB": {"Pu": 3.61, "O2": -0.06}, "with_spin_orbit": {"sizes_of_spin_moments_μB": {"Pu": 3.44}, "net_spin_moment_μB_per_formula_unit": 7.71}, "without_it_on_the_same_k_points": {"sizes_of_spin_moments_μB": {"Pu": 3.61}, "net_spin_moment_μB_per_formula_unit": 8.0}, "list_of_orders": [{"order": "parallel spins", "energy_meV_per_magnetic_atom": 0}, {"order": "spins opposed in none of the Pu–Pu pairs at 3.50 Å, none at 3.53 Å and all at 6.48 Å", "energy_meV_per_magnetic_atom": 0.0}, {"order": "spins opposed in none of the Pu–Pu pairs at 3.50 Å, all at 3.53 Å and none at 6.48 Å", "energy_meV_per_magnetic_atom": 1.4}, {"order": "spins opposed in none of the Pu–Pu pairs at 3.50 Å, all at 3.53 Å and all at 6.48 Å", "energy_meV_per_magnetic_atom": 1.4}, {"order": "spins opposed in all of the Pu–Pu pairs at 3.50 Å, none at 3.53 Å and half at 6.48 Å", "energy_meV_per_magnetic_atom": 38}]}, "structure": {"cell": {"a": 6.036, "b": 10.577, "c": 6.476, "beta": 108.03}, "sites": [["K", "2a", 0, 0, 0], ["K", "4g", 0, 0.3451, 0], ["Na", "2d", 0, 0.5, 0.5], ["Pu", "4h", 0, 0.1666, 0.5], ["O", "4i", 0.1969, 0, 0.6886], ["O", "8j", 0.2495, 0.3153, 0.6928]], "relaxed_in": "r²SCAN", "starting_structure": "a calculated one from the Alexandria database"}, "ground_state": {"method": "r²SCAN", "program": "dft", "energy_above_hull_meV_per_atom": 0}, "notes_on_the_results": {"notes": ["By their coarse meshes of k-points, the list's energies can be several meV off.", "The magnetic order is undecided, since the lowest states are too close to rank with confidence. One of them has opposed spins and no net moment, and the values are for another.", "This is the lowest state found from 13 collinear starts. The list's distances and energies, per Pu, are from rougher runs with fewer k-points, on the structure relaxed from parallel spins. With the full k-points, and relaxed only where that promised a gain, the best other state lies 0.1 meV per Pu higher. In the rougher runs, an opposed order at +1.4 meV per Pu has a gap in r²SCAN that is 0.40 eV wider than parallel spins'. The list leaves out further states, from +11.0 up."]}}